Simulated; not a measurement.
{"formula": "C17H15BF2N2O2", "space_group": "P-1", "property": "effective masses", "method": {"name": "r²SCAN+rVV10 without spin–orbit coupling or phonons, as the bare bands' conductivity masses, averaged over each edge's carriers at 300 K", "program": "The DFT code and BoltzTraP2 26.3.1"}, "notes": ["A carrier's mass is the harmonic mean over directions.", "The distance to the next band is the least at one k-point, among the states within 0.1 eV of the edge.", "A density-of-states mass gives the effective density of states at 300 K, and can lie under the conductivity mass where a band isn't parabolic.", "Values are capped at 50 mₑ. A heavier mass is only rough, and the interpolation's noise can make it far too light.", "Coordinates of k are in the reciprocal axes of the conventional cell."], "caution": "The crystal's structure or ground state is in some doubt; see the notes after the results.", "structure": {"cell": {"a": 7.35, "b": 10.014, "c": 10.939, "alpha": 113.15, "beta": 98.8, "gamma": 91.87}, "sites": [["C", "2i", 0.062, 0.3293, 0.3666], ["C", "2i", 0.0728, 0.2618, 0.4566], ["C", "2i", 0.0813, 0.2503, 0.233], ["C", "2i", 0.1041, 0.1156, 0.4137], ["C", "2i", 0.1129, 0.1049, 0.1901], ["C", "2i", 0.1256, 0.0367, 0.2804], ["C", "2i", 0.1601, 0.8841, 0.2343], ["C", "2i", 0.2437, 0.5698, 0.992], ["C", "2i", 0.2736, 0.4268, 0.9773], ["C", "2i", 0.3048, 0.3256, 0.8574], ["C", "2i", 0.3134, 0.1121, 0.9197], ["C", "2i", 0.3309, 0.1756, 0.8272], ["C", "2i", 0.3306, 0.9666, 0.8862], ["C", "2i", 0.3705, 0.0855, 0.7005], ["C", "2i", 0.3709, 0.8788, 0.7595], ["C", "2i", 0.3906, 0.9387, 0.6657], ["C", "2i", 0.426, 0.6429, 0.611], ["H", "2i", 0.0373, 0.443, 0.3984], ["H", "2i", 0.0549, 0.3218, 0.5601], ["H", "2i", 0.068, 0.3024, 0.1626], ["H", "2i", 0.1112, 0.062, 0.4827], ["H", "2i", 0.1252, 0.0413, 0.0864], ["H", "2i", 0.2434, 0.6015, 0.9076], ["H", "2i", 0.2716, 0.4, 0.0641], ["H", "2i", 0.2848, 0.1785, 0.0186], ["H", "2i", 0.3103, 0.3611, 0.7758], ["H", "2i", 0.314, 0.9162, 0.9557], ["H", "2i", 0.3122, 0.6327, 0.5298], ["H", "2i", 0.3875, 0.1333, 0.6291], ["H", "2i", 0.4189, 0.8722, 0.5666], ["H", "2i", 0.4408, 0.5382, 0.6177], ["H", "2i", 0.4455, 0.3178, 0.4083], ["B", "2i", 0.2122, 0.6673, 0.2483], ["O", "2i", 0.1733, 0.8201, 0.3202], ["O", "2i", 0.3887, 0.7386, 0.739], ["N", "2i", 0.1807, 0.8071, 0.1098], ["N", "2i", 0.2135, 0.6706, 0.1048], ["F", "2i", 0.0734, 0.5683, 0.2442], ["F", "2i", 0.3818, 0.6401, 0.3035]], "relaxed_in": "r²SCAN+rVV10", "starting_structure": "a measured one from the Crystallography Open Database"}, "values": {"electron_mass_mₑ": 24, "electron_masses_by_direction_mₑ": {"at 6° from [1−1−1]": 13, "at 23° from [111]": 23, "at 4° from [01−1]": "over 50"}, "electron_density_of_states_mass_mₑ": 14, "effective_density_of_conduction_states_at_300_K_per_cm3": 1.3e+21, "conduction_bottom_at": "zone-boundary point k = (0.5, 0, 0)", "distance_to_the_next_conduction_band_eV": 0.0, "hole_mass_mₑ": 28, "hole_masses_by_direction_mₑ": {"at 26° from a": 14, "at 18° from [110]": 34, "at 9° from c": "over 50"}, "hole_density_of_states_mass_mₑ": 13, "effective_density_of_valence_states_at_300_K_per_cm3": 1.2e+21, "valence_top_at": "zone-boundary point k = (0.5, 0, −0.5)", "distance_to_the_next_valence_band_eV": 0.09}, "ground_state": {"method": "r²SCAN+rVV10", "program": "dft", "energy_above_hull_meV_per_atom": 236, "magnetic_order": "none"}, "notes_on_the_results": {"notes": ["Electrons, whose edge lies at the zone-boundary point k = (0.5, 0, 0): 12.8 mₑ at 6° from [1−1−1], 23.2 at 23° from [111] and 150 at 4° from [01−1], with a harmonic mean of 23.5. Their density-of-states mass, with all bands and valleys, is 13.6 mₑ. At the edge's own wavevector, the next band lies 0.16 eV higher. Among the states within 0.1 eV of the edge, that vertical distance falls to zero.", "The valence band comes within 0.02 eV of its top at the zone-boundary point k = (0.5, 0, 0) too.", "Holes, whose edge lies at the zone-boundary point k = (0.5, 0, −0.5): 13.7 mₑ at 26° from a, 34.3 at 18° from [110] and 290 at 9° from c, with a harmonic mean of 28.3. Their band comes within 0.02 eV of that edge at the zone-boundary point k = (0.5, 0, 0), where the gap counts as direct. Their density-of-states mass, with all bands and valleys, is 12.9 mₑ. At the edge's own wavevector, the next band lies 0.24 eV lower. Among the states within 0.1 eV of the edge, that vertical distance falls to about 0.09 eV.", "The remaining notes are on the crystal's structure and ground state.", "Its volume ends 8% smaller than in the measured structure from which it began. The calculation leaves out thermal and zero-point expansion.", "In our tests on crystals of molecules, so narrow a gap in r²SCAN+rVV10 was typically 25 to 40% narrower than HSE06's, which may itself be too narrow."], "on_the_method": {"known_error": "We have no test on crystals of molecules or on bands as narrow as its electrons' and holes', whose masses depend strongly on the functional, and whose real carriers often hop as small polarons."}}, "run_times": {"this_property": ["r²SCAN+rVV10 single point with band energies, 6 runs (78 atoms, 18 k-points): from 10 s (bands at 7 k-points) to 2.3 min (bands at 320 k-points) on 16 vCPUs, summing to 4.9 min.", "BoltzTraP2, band interpolation and Boltzmann transport (78 atoms, 4 bands, 159 irreducible k-points): 4 s on 4 vCPUs (AMD EPYC).", "Together these used 79 vCPU-minutes."]}}